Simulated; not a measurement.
{"formula": "La2RhAl4Ge2", "space_group": "I4/mmm", "property": "surface energy and work function", "of": {"face": "(1 0 3)", "termination": "La, with Al at 0.52 Å beneath it as cut"}, "method": {"name": "r²SCAN on a slab", "program": "dft", "known_error": "In our r²SCAN tests on four faces of Fe and Ni, work functions were 0.25 to 1.0 eV too low, and Fe's mean surface energy matched measurement; other magnets' are untested."}, "notes": ["The slab was started in the crystal's magnetic order, and no other was tried at the face.", "The surface stress is rough: in our test on one face of a metal, it went from 0.8 to 1.9 N/m with the mesh and the thickness.", "The slab is bare and stoichiometric. A learned potential (PET-OMat) chose its cut and starting positions, from which r²SCAN relaxed it. A reconstruction may have been missed, and no other thickness was tried."], "caution": "The crystal's structure or ground state is in some doubt; see the notes after the results.", "values": {"surface_energy_J_per_m2": 1.4, "work_function_eV": 2.87, "tensile_surface_stress_averaged_over_directions_N_per_m": 1.2, "outer_atoms_move_out_from_slab_middle_A": {"La": -0.17}}, "structure": {"cell": {"a": 4.293, "c": 20.346}, "sites": [["La", "4e", 0, 0, 0.1838], ["Rh", "2a", 0, 0, 0], ["Al", "8g", 0, 0.5, 0.065], ["Ge", "4e", 0, 0, 0.3466]], "relaxed_in": "r²SCAN", "starting_structure": "a guess, made by putting other elements into another crystal's structure, and relaxing or resizing it with learned potentials", "slab": {"atoms": 27, "thickness_A": 10.9, "surface_cell": {"a": 4.29, "b": 12.23, "gamma": 100.1}}}, "ground_state": {"method": "r²SCAN", "program": "dft", "energy_above_hull_meV_per_atom": 3, "magnetic_order": "ferromagnetic", "kind_of_order_is_decided_in_this_method": false}, "notes_on_the_results": {"notes": ["The cut breaks 11.6 La–Al (3.23 Å), 7.7 La–Ge (3.10 Å), 3.9 Al–Ge (2.80 Å), 3.9 Rh–Al (2.52 Å) and 1.9 Al–Al (2.64 Å) bonds per nm², besides 7.7 Al–Al (3.04 Å) contacts, for the two new faces together.", "The remaining notes are on the crystal's structure and ground state.", "The magnetic order is undecided, since a rougher run with opposed spins, which are slight within the atomic spheres, ended near or below parallel spins and wasn't followed up. DFT often gives a metal weak moments that the real one lacks, so this one's may not be real."]}, "run_times": {"this_property": ["The learned potential PET-OMat, first guess at the structure, which DFT may not use (9 atoms): 8 s on 4 vCPUs (AMD EPYC).", "The learned potential PET-OMat, screening and relaxations of candidate slabs, 3 runs (at most 96 atoms): from 42 s (1 face) to 2.8 min (13 faces) on 16 vCPUs (AMD EPYC), summing to 4.5 min.", "r²SCAN relaxation in a fixed cell, 3 runs (spin-polarised, cell with vacuum): from 48 s (18 atoms, 81 k-points, 7 steps) to 5.3 min (27 atoms, 36 k-points, 6 steps) on 16 vCPUs (Intel Xeon), summing to 9.8 min.", "r²SCAN single point, 6 runs (spin-polarised): from 53 s (18 atoms, 169 k-points, cell with vacuum) to 4.7 min (27 atoms, 78 k-points, cell with vacuum) on 16 vCPUs, summing to 12 min.", "Together these used 7.1 vCPU-hours.", "These runs were for 3 cuts of its faces together."]}}